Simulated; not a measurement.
{"formula": "KCuSe", "space_group": "P6_3/mmc", "property": "infrared spectrum", "method": {"name": "r²SCAN, from the harmonic vibrations at Γ and the Born charges", "program": "dft", "known_error": "In our tests of r²SCAN on 200 measured infrared and Raman lines of 41 crystals, half of the frequencies were within 1.6% and nine in ten within 7%, soft ones worst, but no intensity was compared with a measurement."}, "notes": ["By symmetry, the optical modes are 2E2g, seen in Raman spectra alone; 2A2u + 2E1u, seen in infrared spectra alone; and 2B1g + B2u + E2u, seen in neither.", "Only a few kinds of bond are examined in naming a mode's motion, so it may also stretch others.", "The lines are at their harmonic, transverse frequencies. Stability away from Γ wasn't calculated. Intensities are areas, averaged over directions and for a mole of the formula as it's written. A relative one has the largest as 100, and is null where symmetry forbids the line. Brackets give the direction of the field that is absorbed. Only the main shares of the kinetic energy are given.", "The remaining notes are on the crystal's structure and ground state.", "A real form can lie above another if it is made at high pressure or temperature. DFT can also misrank two forms, as r²SCAN puts rutile above anatase, and hcp Co above bcc.", "r²SCAN puts Cu's and Ag's filled d levels too high, so such a compound's gap is typically 0.6 to 1.1 eV too narrow, and can close."], "values": {"infrared_active_lines": 4, "strongest_line_cm-1": 189, "its_intensity_km_per_mol": 192, "total_intensity_km_per_mol": 308, "highest_polar_longitudinal_frequency_cm-1": 211, "lines": [{"frequency_cm-1": 51, "symmetry": "E2g", "relative_intensity": null, "raman_active": true, "kinetic_energy": "Se 53%, Cu 47%"}, {"frequency_cm-1": 81, "symmetry": "B1g", "relative_intensity": null, "raman_active": false, "kinetic_energy": "Cu 59%, Se 41%"}, {"frequency_cm-1": 96, "symmetry": "E2u", "relative_intensity": null, "raman_active": false, "kinetic_energy": "K 100%"}, {"frequency_cm-1": 108, "symmetry": "E1u (⊥ c)", "relative_intensity": 25, "raman_active": false, "kinetic_energy": "K 78%"}, {"frequency_cm-1": 116, "symmetry": "A2u (∥ c)", "relative_intensity": 2, "raman_active": false, "kinetic_energy": "Cu 56%, Se 44%"}, {"frequency_cm-1": 120, "symmetry": "B1g", "relative_intensity": null, "raman_active": false, "kinetic_energy": "Se 59%, Cu 41%"}, {"frequency_cm-1": 146, "symmetry": "A2u (∥ c)", "relative_intensity": 33, "raman_active": false, "kinetic_energy": "K 78%"}, {"frequency_cm-1": 167, "symmetry": "B2u", "relative_intensity": null, "raman_active": false, "kinetic_energy": "K 100%"}, {"frequency_cm-1": 189, "symmetry": "E1u (⊥ c)", "relative_intensity": 100, "raman_active": false, "kinetic_energy": "Cu 52%, Se 47%", "motion": "stretches Cu–Se"}, {"frequency_cm-1": 189, "symmetry": "E2g", "relative_intensity": null, "raman_active": true, "kinetic_energy": "Cu 53%, Se 47%", "motion": "stretches Cu–Se"}]}, "structure": {"cell": {"a": 4.157, "c": 9.654}, "sites": [["K", "2a", 0, 0, 0], ["Cu", "2c", "1/3", "2/3", 0.25], ["Se", "2d", "1/3", "2/3", 0.75]], "relaxed_in": "r²SCAN", "starting_structure": "a measured one from the Crystallography Open Database"}, "ground_state": {"method": "r²SCAN", "program": "dft", "energy_above_hull_meV_per_atom": 13, "magnetic_order": "none"}, "notes_on_the_results": {"notes": ["The Born charges, as means over directions and each element's atoms, are 1.13 for K, 0.81 for Cu and −1.95 for Se. A line's dipole needn't follow from the mean Born charges, since their principal values run from −0.27 to 1.36 for Cu and from −2.35 to −1.14 for Se.", "The remaining notes are on the crystal's structure and ground state.", "Another structure of this formula, one from Alexandria in space group Cmcm, lies 8 meV per atom below the crystal."]}, "run_times": {"this_property": ["r²SCAN DFPT Γ-point phonons, permittivity and Born charges with their ground state (6 atoms, 324 k-points, further k-points of its own for the field's response): 51 s on 16 vCPUs (Intel Xeon)."]}}